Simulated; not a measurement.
{"formula": "CsRbCa2Bi2", "space_group": "P4mm", "property": "lattice thermal conductivity", "of": {"temperature_K": 300}, "method": {"name": "the phonons' Boltzmann equation with three-phonon, four-phonon and isotope scattering, and wave-like tunnelling between branches, on forces from r²SCAN+rVV10", "program": "The DFT code, phono3py 4.13 and FourPhonon 1.3, with our own scripts for the force constants", "known_error": "In our test of r²SCAN near 300 K on 44 crystals that are bonded in three dimensions, it lay typically 13% above single crystals' measured values and 50% above polycrystals', and one in ten was off by a factor of 2."}, "notes": ["Cs and Rb are ordered here on sites with like surroundings, over which a real sample may mix them at random. The conductivity is the ordered model's. Scattering by disorder is left out, so the disordered alloy's may be several times lower, above all where it mixes unlike masses.", "The conductivity is a mean over directions, for the perfect lattice as it is at 0 K, whether or not that survives to this temperature.", "The force constants were fitted to the forces in 156 randomly displaced supercells, with Born charges found by perturbation theory with r²SCAN.", "The strongest bonds set the cubic forces' share, which says little of a loosely held atom.", "The carriers' medians are weighted by the heat that each mode carries, and that of the free path needn't be the product of the other two. These medians follow whichever modes still carry the heat, so more scattering can raise them.", "The carriers' speed along a direction is only its part that way, and the figures that name no direction are of the mean.", "Branches are counted from the lowest at each wavevector.", "The phonons' mesh has 2,025 wavevectors, and a listed mode's share of the heat is that of all its equivalent wavevectors together. The modes nearest Γ also stand for the longer waves that the mesh misses, so their shares, and those of the lowest frequencies, depend on the mesh. The four-phonon rates are sampled at random, so the lifetime and share of a mode that is scattered mostly that way can be far off.", "Tunnelling between branches is in the conductivity, and is left out of the shares of the heat and of the medians.", "An element's sites are numbered in the order in which the structure lists them.", "Wavevectors q are in the reciprocal axes of the conventional cell.", "The vibrations are calculated without spin–orbit coupling, which can shift them with such heavy atoms.", "The remaining notes are on the crystal's structure and ground state.", "Without spin–orbit coupling, the gap in r²SCAN+rVV10 of a compound of Pb, Bi or Po can be far wider than the real one, as it is in PbTe and Bi₂Te₃.", "With spin–orbit coupling a gap in r²SCAN+rVV10 is usually too narrow, so it needn't be nearer the real one than the gap without."], "values": {"conductivity_W_per_m_K": 1.4, "conductivity_by_axis_W_per_m_K": {"a": 1.7, "b": 1.7, "c": 0.69}, "isotopically_pure_conductivity_W_per_m_K": 1.4, "conductivity_in_100_nm_grains_W_per_m_K": 1.1, "conductivity_by_axis_within_one_100_nm_grain_W_per_m_K": {"a": 1.4, "b": 1.4, "c": 0.53}, "frequency_below_which_heat_is_carried_in_100_nm_grains_cm-1": {"50%": 39, "90%": 174}, "percent_of_heat_by_the_lowest_three_branches_in_100_nm_grains": 53, "lattice_thermal_diffusivity_mm2_per_s": 1.5, "isochoric_heat_capacity_MJ_per_m3_K": 0.94, "heat_carriers": {"median_free_path_nm": 14, "median_speed_km_per_s": 1.5, "median_lifetime_ps": 12, "percent_of_heat_capacity_that_carries_half_the_heat": 3.4}, "heat_carriers_along_the_best_direction": {"median_speed_km_per_s": 1.2, "median_lifetime_ps": 12, "percent_of_heat_capacity_that_carries_half_the_heat": 2.3}, "heat_carriers_along_the_worst_direction": {"median_speed_km_per_s": 0.86, "median_lifetime_ps": 13, "percent_of_heat_capacity_that_carries_half_the_heat": 1.0}, "frequency_below_which_heat_is_carried_cm-1": {"50%": 31, "90%": 169}, "percent_of_heat_by_frequency_cm-1": {"0 to 20": 29, "20 to 40": 30, "40 to 60": 11, "60 to 80": 4, "80 to 100": 0, "100 to 120": 0, "120 to 140": 1, "140 to 160": 7, "160 to 180": 11, "180 to 200": 5, "over 200": 1}, "percent_of_heat_by_branch": {"1": 20, "2": 23, "3": 19, "4": 2, "5": 1, "6": 1, "7 to 18": 33}, "modes_that_carry_the_most_heat": [{"branch": 3, "at": "q = (1/15, 0, 0)", "equivalent_wavevectors": 4, "frequency_cm-1": 12, "speed_km_per_s": 2.8, "lifetime_ps": 93, "percent_of_heat": 3.0}, {"branch": 2, "at": "q = (1/15, 1/15, 0)", "equivalent_wavevectors": 4, "frequency_cm-1": 11, "speed_km_per_s": 1.8, "lifetime_ps": 180, "percent_of_heat": 2.2}, {"branch": 2, "at": "q = (1/15, 1/15, 1/9)", "equivalent_wavevectors": 8, "frequency_cm-1": 11, "speed_km_per_s": 1.7, "lifetime_ps": 93, "percent_of_heat": 1.9}, {"branch": 3, "at": "q = (1/15, 0, 1/9)", "equivalent_wavevectors": 8, "frequency_cm-1": 14, "speed_km_per_s": 2.4, "lifetime_ps": 38, "percent_of_heat": 1.7}, {"branch": 2, "at": "q = (1/15, 0, 1/9)", "equivalent_wavevectors": 8, "frequency_cm-1": 9, "speed_km_per_s": 1.4, "lifetime_ps": 100, "percent_of_heat": 1.6}, {"branch": 2, "at": "q = (2/15, 1/15, 1/9)", "equivalent_wavevectors": 16, "frequency_cm-1": 17, "speed_km_per_s": 1.7, "lifetime_ps": 37, "percent_of_heat": 1.2}, {"branch": 3, "at": "q = (1/15, 1/15, 1/9)", "equivalent_wavevectors": 8, "frequency_cm-1": 18, "speed_km_per_s": 2.5, "lifetime_ps": 25, "percent_of_heat": 1.0}, {"branch": 3, "at": "q = (2/15, 1/15, 1/9)", "equivalent_wavevectors": 16, "frequency_cm-1": 26, "speed_km_per_s": 2.4, "lifetime_ps": 15, "percent_of_heat": 1.0}], "heat_capacity_weighted_anharmonic_linewidth_percent_of_frequency": 1.9, "cubic_forces_at_classical_thermal_displacements_percent_of_harmonic": 21, "four_phonon_percent_of_heat_carrying_phonons_scattering": 16, "tunnelling_percent_of_conductivity": 3}, "structure": {"cell": {"a": 5.454, "c": 8.739}, "sites": [["Cs", "1a", 0, 0, 0], ["Rb", "1b", 0.5, 0.5, 0.2725], ["Ca", "2c", 0.5, 0, 0.6345], ["Bi", "1a", 0, 0, 0.4396], ["Bi", "1b", 0.5, 0.5, 0.8306]], "relaxed_in": "r²SCAN+rVV10", "starting_structure": "a calculated one from the Open Quantum Materials Database"}, "ground_state": {"method": "r²SCAN+rVV10", "program": "dft", "energy_above_hull_meV_per_atom": 3, "magnetic_order": "none"}, "notes_on_the_results": {"notes": ["The conductivity would be 29% higher without four-phonon scattering, and 2% lower in the relaxation-time approximation.", "Our own correction for the longest sound waves, which phono3py's mesh samples poorly, gives 6% of the conductivity.", "The grains' walls are taken to scatter every phonon. The conductivity in grains includes 0.04 W/(m K) of tunnelling, which was calculated again with the walls' scattering added to the modes' widths. The values by axis within one grain include tunnelling.", "Tunnelling isn't calculated again for the mean values without four-phonon scattering and with one isotope of each element, but is held at 0.04 W/(m K).", "By the fitted force constants, the lowest optical mode at Γ is 44 cm⁻¹, moving the atoms mostly perpendicular to c, with 51% of its kinetic energy on Cs, 28% on Bi (23% on Bi1) and 17% on Rb; and the lowest mode of the waves that double the cell, at Z, is 13 cm⁻¹, moving the atoms mostly perpendicular to c, with 69% of its kinetic energy on Bi (36% on Bi1 and 34% on Bi2), 15% on Cs and 13% on Ca. Under 40 cm⁻¹ the fit can be off by tens of cm⁻¹, and can hide a weak instability. A mode can be low because its atoms are heavy, so these shares needn't show which atom is held most loosely.", "A separate calculation of its harmonic spectrum, by frozen waves, found no imaginary mode at its own wavevectors."]}, "run_times": {"this_property": ["Drawing of randomly displaced supercells: 1 s on 4 vCPUs (AMD EPYC).", "r²SCAN+rVV10 single point, 102 runs: from 5 s (18 atoms, 18 k-points) to 42 s (30 atoms, 6 k-points) on 16 vCPUs, summing to 23 min.", "r²SCAN+rVV10 single point, 58 runs: from 15 s (18 atoms, 6 k-points) to 58 s (24 atoms, 6 k-points) on 4 vCPUs (Intel Xeon), summing to 30 min.", "r²SCAN DFPT permittivity and Born charges with their ground state (6 atoms, 75 k-points, further k-points of its own for the field's response): 59 s on 4 vCPUs (Intel Xeon).", "phono3py and FourPhonon, phonon Boltzmann transport with three-phonon scattering and randomly sampled four-phonon processes, after a fit of force constants to given forces (6 atoms, 2,025 three-phonon q-points): 3.7 min on 16 vCPUs (AMD EPYC).", "Together these used 9.1 vCPU-hours."]}}